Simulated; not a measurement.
{"formula": "Ti3Mn2RuSi3", "space_group": "Amm2", "property": "surface energy and work function", "of": {"face": "(1 3 1)", "terminations": ["MnSi, with Ti at 0.37 Å beneath it as cut", "2 Si, with 2 Ti at 0.20 Å beneath it as cut"]}, "method": {"name": "r²SCAN on a slab", "program": "dft", "known_error": "In our r²SCAN tests on four faces of Fe and Ni, work functions were 0.25 to 1.0 eV too low, and Fe's mean surface energy matched measurement; other magnets' are untested."}, "notes": ["The slab was started in the crystal's magnetic order, and no other was tried at the face.", "The surface stress is rough: in our test on one face of a metal, it went from 0.8 to 1.9 N/m with the mesh and the thickness.", "The moments are sizes, for each element's outermost atoms, however deep those lie. Each is within a sphere whose radius is about 0.4 of its atom's shortest bond, so a change in that bond at the face changes the value by that alone.", "The slab's two sides differ, so its energy and stress are their means, and any pair of numbers is in the order of the terminations.", "The slab is bare and stoichiometric. A learned potential (PET-OMat) chose its cut and starting positions, from which r²SCAN relaxed it, with its middle held. A reconstruction may have been missed, and no other thickness was tried.", "The remaining notes are on the crystal's structure and ground state.", "r²SCAN can give a metal moments that are too large, or that the real one lacks, and can choose the wrong order."], "structure": {"cell": {"a": 3.369, "b": 11.249, "c": 6.54}, "sites": [["Ti", "2a", 0, 0, 0], ["Ti", "4d", 0, 0.2084, 0.3851], ["Mn", "4e", 0.5, 0.1286, 0.7194], ["Ru", "2b", 0.5, 0, 0.3433], ["Si", "2a", 0, 0, 0.5993], ["Si", "4e", 0.5, 0.1659, 0.091]], "relaxed_in": "r²SCAN", "starting_structure": "a calculated one from the Open Quantum Materials Database", "slab": {"atoms": 90, "thickness_A": 11.7, "surface_cell": {"a": 7.36, "b": 14.65, "gamma": 100.7}}}, "values": {"mean_surface_energy_J_per_m2": 2.07, "work_function_eV": [4.4, 4.54], "mean_tensile_surface_stress_averaged_over_directions_N_per_m": 0.6, "outer_atoms_move_out_from_slab_middle_A": [{"Si": 0.2, "Mn": 0.0}, {"Si": 0.07}], "moment_within_spheres_of_topmost_atoms_μB": [{"Mn": 3.47, "Ti": 0.3}, {"Mn": 3.27, "Ti": 0.27}], "their_moment_within_spheres_in_the_crystal_μB": [{"Mn": 2.31, "Ti": 0.41}, {"Mn": 2.31, "Ti": {"least": 0.01, "greatest": 0.41}}]}, "ground_state": {"method": "r²SCAN", "program": "dft", "energy_above_hull_meV_per_atom": 30, "magnetic_order": "ferrimagnetic"}, "notes_on_the_results": {"notes": ["The cut breaks 13.2 Ti–Si (2.58 to 2.73 Å), 13.2 Ti–Ti (3.36 to 3.44 Å), 11.3 Ti–Mn (2.71 to 2.90 Å), 5.7 Mn–Si (2.35 to 2.46 Å), 5.7 Ti–Ru (2.81 to 2.90 Å), 3.8 Ru–Si (2.37 to 2.49 Å), 1.9 Mn–Mn (2.89 Å) and 1.9 Mn–Ru (2.85 Å) bonds per nm², for the two new faces together."]}, "run_times": {"this_property": ["The learned potential PET-OMat, first guess at the structure, which DFT may not use (18 atoms): 10 s on 4 vCPUs (Intel Xeon).", "The learned potential PET-OMat, screening and relaxations of candidate slabs, 3 runs (at most 96 atoms): from 51 s (1 face) to 4.9 min (12 faces) on 16 vCPUs (AMD EPYC), summing to 7.6 min.", "r²SCAN relaxation in a fixed cell, 5 runs (spin-polarised, cell with vacuum): from 72 s (18 atoms, 66 k-points, 5 steps) to 8.9 min (90 atoms, 15 k-points, 7 steps) on 16 vCPUs, summing to 17 min.", "r²SCAN single point, 9 runs (spin-polarised): from 73 s (18 atoms, 918 k-points) to 8.4 min (90 atoms, 32 k-points, cell with vacuum) on 16 vCPUs, summing to 30 min.", "Together these used 14 vCPU-hours.", "These runs were for 5 cuts of its faces together."]}}